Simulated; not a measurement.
{"step": "CCHCHCHCCHC* → CCHCHCHC* + CHC*", "face": "Ni(111)", "about": "Part of a network of reactions for the thermal atomic layer deposition of Ni on itself. The slab was cut from the crystal at rev-vdW-DF2's lattice (a = 3.497 Å), and is 6.1 Å thick, with its lowest 50% of atoms held. It's a magnet in rev-vdW-DF2, with up to 0.7 μB on an atom, and the learned potentials that proposed its structures take no spin. In rev-vdW-DF2's tests of this slab with Cl, CO and an adatom, a finer k-mesh than the energies' moved an energy of adsorption by up to 0.01 eV (0.8%), a wider cell (where the site was the same) by 0.007 eV (0.4%), and more held layers by 0.01 eV (0.6%), where the percentages are of those energies' mean size. r²SCAN+rVV10 makes the clean slab a stronger magnet than rev-vdW-DF2 does (0.81 μB an atom against 0.65), and can stand apart on it: counted from CH₄ and H₂, it puts a C atom 0.48 eV higher, against at most 0.13 on the pure metals without spin.", "method": "Plane-wave PAW DFT in our DFT code. rev-vdW-DF2 made the structures and vibrations, from starts that learned potentials proposed, and r²SCAN+rVV10, optB88-vdW and RPBE are single points on those structures. optB88-vdW is close kin to rev-vdW-DF2, so their agreement shows little, and RPBE has no dispersion, so it binds large fragments too weakly. A star marks what is adsorbed. Each fragment is alone in its cell on a clean face, where a film that grows is crowded and rough. Energies are electronic, with no zero-point energy unless they say so. The slab is Ni64, with its lowest 32 atoms held, in a cell of 0.85 nm² by 22.5 Å, with a dipole correction. Its k-mesh is 2×2 shifted for structures and 3×3 shifted for energies, which are extrapolated from a Gaussian smearing of 0.2 eV. Each energy had a search for lower electronic states. rev-vdW-DF2's also tested for a magnet, and the other methods have spin only where it found one. Wavenumbers are with the slab held still, so by the reduced mass the stretch of a bond to one of its atoms is too low, by up to about half where that atom is much the lighter. Reactants and products are each at their lowest found, and apart, from runs that aren't among those timed here. Atoms count as bonded within 1.22 times the sum of their covalent radii plus 0.1 Å, and hollows of different stacking aren't told apart.", "search": "The learned potential PET-MAD began 18 scans and 40 guesses with the bonds half made, and refined the lowest, which it also tried at 24 other places. Another learned potential climbed from 32 copies of the lowest tops. DFT tried 3 of the lowest paths, and a lower one may exist. Moves between sites and conformers are taken to be faster than the step. One calculator jumped between all these structures, which is the likely cause of any warning on its trajectory's energy.", "known_errors": ["Against 15 barriers of small molecules on Ru, Rh, Ir and NiAl, derived from measurements (three are those of functionals that match molecular beams, one of them RPBE), the mean absolute error was 0.41 eV (46% of the mean size) in rev-vdW-DF2, 0.50 (55%) in r²SCAN+rVV10, 0.35 (39%) in optB88-vdW and 0.16 (18%) in RPBE. On average rev-vdW-DF2 put the 7 from the gas 0.56 eV (77%) too low, the 5 splittings on the surface 0.29 eV (31%) too low and the 3 recombinations 0.28 eV (22%) too high. In rev-vdW-DF2, 29 differences between them of over 0.2 eV (0.87 on average) were 58% off, and 86% had the right sign. So rev-vdW-DF2 missed our pass mark (0.2 eV and 25%, with differences under 50% off and 85% right in sign). RPBE met it. Trends between faces are barely tested. No measured case had a halogen, a precursor or a large ligand, or was on Mo or a silicide.", "A random 162 steps were searched again on PET-MAD alone, about three times as hard and from another seed. In rev-vdW-DF2 its top was over 0.1 eV lower (about 14% of a typical barrier) in 24, and that much higher in 11. Only 10 of the lower ones were converged saddles that lead to the products, and those were at most 0.5 eV lower.", "As a test of the program alone, VASP made r²SCAN+rVV10 single points on the same structures for 1099 steps of smaller fragments without spin. Its barriers differed from our DFT code's by a mean 0.004 eV (0.6% of their mean size), and by at most 0.03."], "outcome": "The top is a saddle that was converged on DFT's forces, with a negative curvature along its mode. DFT relaxations from its two sides gave the structures before and after it. Those could stop at 0.05 eV/Å, so either may be a shelf and no true minimum.", "top_above_the_reactants_eV": {"rev-vdW-DF2": 0.89, "r²SCAN+rVV10": 1.02, "optB88-vdW": 0.86, "RPBE": 0.64, "range": "0.38 eV, 45% of their mean size (0.16 eV without RPBE)"}, "reaction_energy_eV": {"rev-vdW-DF2": -0.25, "r²SCAN+rVV10": -0.1, "optB88-vdW": -0.3, "RPBE": -0.55, "range": "0.45 eV, 150% of their mean size (0.20 eV without RPBE)", "signs": "agree"}, "rates": {"about": "By transition-state theory, at kT/h over the highest in free energy of the top and the two sides, with no tunnelling, diffusion or count of equivalent paths. Where two fragments meet, a constant is per site, and is to be multiplied by both coverages. The adsorbate's atoms vibrate harmonically on a rigid slab, with imaginary modes and those under 50 cm⁻¹ raised to that, which understates the entropy of what is loosely bound.", "°C": [200, 300, 400], "forward": {"rev-vdW-DF2_zero_point_change_to_the_top_eV": -0.08, "rev-vdW-DF2_prefactor_over_the_top_at_300_°C_per_s": "3.0e+13", "log10_rate_constant_per_s": {"rev-vdW-DF2": [4.8, 6.4, 7.5], "r²SCAN+rVV10": [3.4, 5.2, 6.5], "optB88-vdW": [5.1, 6.7, 7.7], "RPBE": [7.4, 8.5, 9.3], "range": [4.0, 3.3, 2.8], "range_without_RPBE": [1.7, 1.5, 1.2]}}, "backward": {"rev-vdW-DF2_zero_point_change_to_the_top_eV": -0.01, "rev-vdW-DF2_prefactor_over_the_top_at_300_°C_per_s": "8.4e+12", "log10_rate_constant_per_s": {"rev-vdW-DF2": [0.8, 2.9, 4.4], "r²SCAN+rVV10": [1.1, 3.1, 4.6], "optB88-vdW": [0.6, 2.7, 4.3], "RPBE": [0.2, 2.5, 4.0], "range": [0.9, 0.6, 0.6], "range_without_RPBE": [0.5, 0.4, 0.3]}}}, "in_rev-vdW-DF2": {"apart": {"CCHCHCHCCHC*": "C to 3 Ni (×3); C to 1 Ni (×3)", "CHC*": "C to 3 Ni (×2)", "CCHCHCHC*": "C to 3 Ni (×2)"}, "along_the_path": {"before": {"eV_against_the_top_on_the_structures_mesh": -0.46, "parting_C2–C4_Å": 1.49, "bonded": "C to 3 Ni (×2); C to 1 Ni; C to 2 Ni"}, "top": {"eV_against_the_top_on_the_structures_mesh": 0.0, "parting_C2–C4_Å": 1.98, "bonded": "C to 3 Ni (×4)"}, "after": {"eV_against_the_top_on_the_structures_mesh": -0.21, "parting_C2–C4_Å": 2.58, "bonded": "C to 3 Ni (×3); C to 2 Ni"}}, "at_the_top": {"bonds_to_the_slab_Å": {"C1–Ni(s)": [1.8, 1.91, 1.92], "C2–Ni(s)": [1.99, 2.11, 2.31], "C4–Ni(s)": [1.89, 1.93, 2.09], "C11–Ni(s)": [1.85, 1.86, 1.87]}, "own_bonds_Å": {"C1–C2": 1.38, "C4–C5": 1.4, "C5–C7": 1.4, "C7–C9": 1.39, "C9–C11": 1.39}, "bader_charge_e": -1.3, "bader_charges_e": {"C1": -0.45, "C2": -0.23, "C4": -0.4, "C5": 0.01, "C7": 0.0, "C9": -0.01, "C11": -0.43}, "work_function_eV": {"clean": 5.33, "with_it": 4.47}, "d_band_centre_of_the_bonded_atoms_when_clean_eV": -1.46, "moment_of_the_cell_μB": {"clean": 41.45, "with_it": 38.2}, "largest_move_of_a_slab_atom_Å": 0.24, "wavenumbers_cm-1": "252i 75 156 192 282 317 337 361 398 412 421 486 504 527 571 679 794 795 810 924 966 1023 1143 1182 1238 1294 1335 1452 1466 3032 3045 3050 3077", "structure_Å": "C1 0.00 0.00 1.19; C2 -0.99 -0.87 1.61; H3 -1.06 -1.41 2.56; C4 -2.71 0.08 1.50; C5 -2.99 0.27 2.86; H6 -2.30 -0.14 3.60; C7 -4.11 0.94 3.39; H8 -4.19 0.98 4.47; C9 -5.11 1.55 2.63; H10 -5.94 2.05 3.14; C11 -5.08 1.54 1.24; Ni(s) -0.03 -1.47 -0.03; Ni(s) -1.35 0.89 0.15; Ni(s) 1.19 0.81 0.11; Ni(s) -2.50 -1.36 0.23; Ni(s) -3.78 0.80 0.12; Ni(s) -6.28 0.79 0.04; Ni(s) -5.02 2.97 0.04"}}, "run_times": ["a search for a fragment's poses with the learned potential PET-MAD (75 atoms): 649 s on 16 vCPUs (AMD EPYC).", "a search for a step's saddles with the learned potential PET-MAD (75 atoms): 462 s on 16 vCPUs (AMD EPYC).", "rev-vdW-DF2 search for a saddle and its ends in our DFT code, with the learned potential PET-MAD choosing the steps (75 atoms): 1,000 s on 16 vCPUs (AMD EPYC).", "rev-vdW-DF2 relaxation of a slab in our DFT code (64 atoms): 78 s on 16 vCPUs (AMD EPYC).", "rev-vdW-DF2 single point on a slab in our DFT code, with a search for lower electronic states, 3 runs (64 to 75 atoms): 145 to 168 s each on 16 vCPUs (AMD EPYC, Intel Xeon).", "r²SCAN+rVV10 single point on a slab in our DFT code, with a search for lower electronic states, 2 runs (64 to 75 atoms): 462 to 550 s each on 16 vCPUs (AMD EPYC, Intel Xeon).", "optB88-vdW single point on a slab in our DFT code, with a search for lower electronic states, 2 runs (64 to 75 atoms): 158 to 240 s each on 16 vCPUs (AMD EPYC, Intel Xeon).", "RPBE single point on a slab in our DFT code, with a search for lower electronic states, 2 runs (64 to 75 atoms): 185 to 316 s each on 16 vCPUs (Intel Xeon).", "searches for saddles and their ends with a learned potential, and not DFT (75 atoms): 29 s on one shared H100.", "rev-vdW-DF2 force constants of an adsorbate by finite differences in our DFT code, 2 runs (75 atoms): 993 to 1,232 s each on 16 vCPUs (AMD EPYC, Intel Xeon)."]}